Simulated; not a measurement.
{"formula": "Te2SeO7", "space_group": "Pmn2_1", "property": "point defect", "of": {"defect": "O vacancy", "site": ["O", "4b", 0.1588, 0.431, 0.2363]}, "method": {"name": "r²SCAN+rVV10 supercell at one k-point, searched from several starting structures in PBEsol, corrected for its size, and set against HSE06's band edges", "program": "VASP 6.6.1, with our DFT code for the band edges and the permittivity, and pydefect 0.10.1 for the correction", "known_error": "Seven anion vacancies' levels were 0.6 eV from measured ones on average; formation energies were 0.5 eV off for Schottky and Frenkel pairs, nearly all in halides, and a like calculation of neutral oxygen vacancies was 0.8 eV off."}, "notes": ["The remaining notes are on the crystal's structure and ground state.", "The gap in r²SCAN+rVV10 is typically 20 to 30% too narrow, by our tests."], "caution": "Some of these results are doubtful; see the notes after them.", "structure": {"cell": {"a": 8.577, "b": 7.371, "c": 4.768}, "sites": [["Te", "4b", 0.2062, 0.1709, 0], ["Se", "2a", 0, 0.4595, 0.4315], ["O", "2a", 0, 0.103, 0.1293], ["O", "2a", 0, 0.3027, 0.6792], ["O", "2a", 0, 0.6649, 0.5561], ["O", "4b", 0.1588, 0.431, 0.2363], ["O", "4b", 0.2147, 0.9165, 0.8469]], "relaxed_in": "r²SCAN+rVV10", "starting_structure": "a calculated one from the Open Quantum Materials Database"}, "values": {"host_band_gap_eV": 4.55, "stable_charges": null, "transition_levels": [{"charges": "+2/+1", "above_valence_band_eV": null, "below_conduction_band_eV": null}], "formation_energy_with_fermi_level_at_valence_band_top_eV": {"+2": -1.82, "+1": null}, "formation_energy_with_fermi_level_in_mid_gap_eV": null, "growth_for_these_energies": {"chemical_potentials_from_elements_at_0_K_eV": {"O": -0.66}, "in_equilibrium_with": ["the phases into which the crystal would decompose, in its place", "solid TeO₃ from the Materials Project", "solid Te₄O₉ from the Materials Project"]}}, "ground_state": {"method": "r²SCAN+rVV10", "program": "our DFT code", "energy_above_hull_meV_per_atom": 37, "magnetic_order": "none"}, "notes_on_the_results": {"notes": ["Charges from +2 to 0 were calculated, in a supercell of 80 atoms whose images lie 11.3 Å apart. There, at one mean-value k-point, away from Γ, VASP relaxed eight defect structures with PBEsol, and then, with r²SCAN+rVV10, the best at each charge that the defect held. A relaxation stops, often at its first step in the second functional, once it is predicted to gain under 4 meV more in the first or 8 meV in the second, and that gain is counted. One that runs out of steps may have up to 50 meV left. The size correction (after Kumagai and Oba) uses a static permittivity of 12.2 to 15.3 by axis. Of two sites it is on the one that is lowest at a charge of +2, by 0.94 eV in PBEsol. Its other charges were started only there, and on another site its levels may differ. Of the five sites that O has, only three were calculated.", "Aligned by the mean electrostatic potential, HSE06's valence-band top lies 0.55 eV below r²SCAN+rVV10's, and its conduction-band bottom 0.40 eV above r²SCAN+rVV10's, whose gap is 3.60 eV with the supercell's settings. These values leave out spin–orbit coupling, which narrows the ground state's gap by 0.04 eV. Unless it is said below, a deep level stays put while those edges move, so its depth changes by that edge's shift.", "The level (+2/+1) isn't settled: at a charge of +1, the search for a trapped electron found only one that has at most a quarter of its orbital on any one atom, and whose depth this method can't give. Such a carrier can still be a small polaron that one atom shares with its neighbours. By r²SCAN or r²SCAN+rVV10, with the self-interaction taken out, most that we examined had over two thirds of their orbital on seven atoms. Whatever that state's energy, the charges +2 and 0 cross 1.04 eV above the valence-band top and 3.51 eV below the conduction-band bottom.", "At a charge of +2, one O atom nearby moves 1.2 Å, and then has 1 Se at 1.83 Å and 1 Te at 1.93 Å, while one other O atom moves 0.7 Å. At a charge of 0, its nearest Se (at first 1.66 Å away) moves about 0.2 Å inwards.", "By these energies the crystal can't form from O₂ at 1000 K and 1 bar (−1.10 eV for O), so, of the growths that its competing phases allow, the one that needs the least of that gas is taken, whether or not it is the best. These energies put the crystal 37 meV per atom above its competing phases of other formulas, so it is taken as level with them, which narrows the chemical potentials' range or fixes them.", "It didn't settle on every site, so a lower one may have been missed. No run was made at a negative charge, since the search stops where PBEsol shows no level of the defect's own for more electrons, so such a state isn't ruled out.", "These further numbers aren't settled. A state at a charge of +1 isn't counted, since a carrier might trap itself more deeply. If it is counted, then by r²SCAN+rVV10's own states, at +2, +1 and 0, the metastable (+2/+1) lies 1.40 eV above the valence-band top. At a charge of +1 the search for a trapped electron found one that is bound by 3.15 eV, but only 22% of it lies on its leading atom. The distortion that traps the electron costs 1.08 eV, so that its light would peak at 0.31 eV.", "Whether a charge more negative than +1 is stable isn't known, since that turns on an energy that this method can't give.", "These numbers aren't settled, and are only for information. The charges that came out stable are +2 and 0. With the Fermi level at the valence-band top, the formation energy came out at 2.48 eV or less at a charge of +1 and 0.27 eV at 0. A bound isn't a run's energy, but that of the next charge with a weakly bound carrier added. Counted from the valence-band top, the runs put the level (+2/0) at 1.04 eV. In mid-gap the formation energy came out at 0.27 eV.", "With the Fermi level less than 0.91 eV above the valence-band top its energy is below zero, so it would form until it had pushed the Fermi level back.", "Only the nearest neighbours are listed, so longer bonds may be left out. HSE06 often makes so wide a gap too narrow, by a few tenths of an eV or, in the widest, by over 2 eV, so levels may lie further from one edge or both than is given, and one just inside the true gap may be missed. The edges' error also passes into the formation energies of charged states, and of those with a shallow or localised carrier."]}, "run_times": {"this_property": ["Our DFT code, r²SCAN single point, 2 runs (20 atoms): 11 s (45 k-points) and 34 s (144 k-points) on 4 vCPUs (Intel Xeon).", "Our DFT code, r²SCAN single point with band energies, 2 runs (20 atoms, 45 k-points): 14 s (bands at 47 k-points) and 17 s (bands at 64 k-points) on 16 vCPUs (AMD EPYC).", "Our DFT code, r²SCAN single point with band energies, 2 runs (20 atoms): 16 s (72 k-points, bands at 4 k-points) and 23 s (45 k-points, bands at 10 k-points) on 4 vCPUs (AMD EPYC).", "Our DFT code, HSE06 single point with band energies (20 atoms, 24 k-points, bands at 4 k-points): 1.8 min on 16 vCPUs (AMD EPYC).", "Our DFT code, r²SCAN DFPT Γ-point phonons, permittivity and Born charges with their ground state (20 atoms, 45 k-points, further k-points of its own for the field's response): 56 s on 16 vCPUs (AMD EPYC).", "pydefect, finite-size charge corrections, 11 runs: 2 to 3 s each on 4 vCPUs (AMD EPYC), summing to 27 s.", "Its runs, timed or not, include those on the perfect crystal, and any on an element, but not those behind its hull of competing phases."]}}